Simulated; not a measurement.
{"formula": "C4H2Ag2O4", "space_group": "P2_1/c", "property": "electric field gradients and quadrupole couplings", "method": {"name": "r²SCAN+rVV10", "program": "dft", "known_error": "In our tests on 74 crystals, 83 quadrupole couplings of various elements lay typically 10% from the measured ones, and within 25% four times in five, though small ones can be far off."}, "notes": ["The gradients are for atoms at rest. Vzz is the tensor's principal value of largest size. A coupling is the size of eQVzz/h, for the isotope's tabulated quadrupole moment Q (Stone, IAEA, INDC(NDS)-0833, 2021). A site's number counts its element's sites in the structure's order.", "Our tests had no ²H. Where water or a CH₃, NH₃ or NH₄ group turns, a measured coupling is an average, and can be far smaller.", "The remaining notes are on the crystal's structure and ground state.", "r²SCAN+rVV10 puts Cu's and Ag's filled d levels too high, so such a compound's gap is typically 0.8 to 1.5 eV too narrow, and can close."], "caution": "Some of these results are doubtful; see the notes after them.", "values": {"sites": {"Ag1": {"Vzz_1e21_V_per_m2": -13.3, "asymmetry": 0.4}, "Ag2": {"Vzz_1e21_V_per_m2": 9.0, "asymmetry": 0.35}, "H1": {"Vzz_1e21_V_per_m2": 2.71, "asymmetry": 0.07, "isotope": "2H", "quadrupole_coupling_size_MHz": 0.187, "highest_NQR_line_MHz": 0.144}, "H2": {"Vzz_1e21_V_per_m2": 2.7, "asymmetry": 0.06, "isotope": "2H", "quadrupole_coupling_size_MHz": 0.186, "highest_NQR_line_MHz": 0.142}, "C1": {"Vzz_1e21_V_per_m2": 3.49, "asymmetry": 0.31}, "C2": {"Vzz_1e21_V_per_m2": 3.23, "asymmetry": 0.36}, "C3": {"Vzz_1e21_V_per_m2": 3.55, "asymmetry": 0.3}, "C4": {"Vzz_1e21_V_per_m2": 3.56, "asymmetry": 0.26}, "O1": {"Vzz_1e21_V_per_m2": -10.5, "asymmetry": 0.91, "Vzz_axis": "at 82° to its shortest bond (to C)", "isotope": "17O", "quadrupole_coupling_size_MHz": 6.49, "highest_NQR_line_MHz": 1.74}, "O2": {"Vzz_1e21_V_per_m2": -10.7, "asymmetry": 0.9, "Vzz_axis": "at 90° to its shortest bond (to C)", "isotope": "17O", "quadrupole_coupling_size_MHz": 6.64, "highest_NQR_line_MHz": 1.79}, "O3": {"Vzz_1e21_V_per_m2": -10.7, "asymmetry": 0.86, "Vzz_axis": "at 84° to its shortest bond (to C)", "isotope": "17O", "quadrupole_coupling_size_MHz": 6.64, "highest_NQR_line_MHz": 1.8}, "O4": {"Vzz_1e21_V_per_m2": -11.9, "asymmetry": 0.64, "Vzz_axis": "at 86° to its shortest bond (to C)", "isotope": "17O", "quadrupole_coupling_size_MHz": 7.38, "highest_NQR_line_MHz": 2.07}}}, "structure": {"cell": {"a": 5.207, "b": 9.065, "c": 11.188, "beta": 103.1}, "sites": [["Ag", "4e", 0.015, 0.1718, 0.4932], ["Ag", "4e", 0.426, 0.1316, 0.1096], ["H", "4e", 0.0238, 0.6864, 0.3004], ["H", "4e", 0.3888, 0.1973, 0.3496], ["C", "4e", 0.0121, 0.0455, 0.8561], ["C", "4e", 0.0988, 0.0881, 0.2155], ["C", "4e", 0.326, 0.0924, 0.3047], ["C", "4e", 0.4863, 0.5375, 0.8605], ["O", "4e", 0.1386, 0.6528, 0.6386], ["O", "4e", 0.2518, 0.0379, 0.9129], ["O", "4e", 0.2682, 0.0302, 0.6337], ["O", "4e", 0.3732, 0.6403, 0.904]], "relaxed_in": "r²SCAN+rVV10", "starting_structure": "a measured one from the Crystallography Open Database"}, "ground_state": {"method": "r²SCAN+rVV10", "program": "dft", "energy_above_hull_meV_per_atom": 265, "magnetic_order": "none"}, "notes_on_the_results": {"notes": ["By Löwdin's projections, O2's p orbital along the axis of Vzz holds 1.81 electrons, and the two across it 1.53 each on average; O3's p orbital along the axis of Vzz holds 1.80 electrons, and the two across it 1.53 each on average; O4's p orbital along the axis of Vzz holds 1.81 electrons, and the two across it 1.52 each on average. These counts move charge from anions to cations, so they compare only between sites with like neighbours, and to about 0.03 electron. In our tests such counts followed large changes of a gradient, but not always those of about 10%.", "Where the asymmetry is near 1, Vzz's sign and axis say little."]}, "run_times": {"this_property": ["r²SCAN+rVV10 single point with electric field gradients (48 atoms, 72 k-points): 24 s on 16 vCPUs (AMD EPYC).", "r²SCAN+rVV10 single point (48 atoms, 72 k-points): 46 s on 16 vCPUs (AMD EPYC).", "Together these used 19 vCPU-minutes."]}}